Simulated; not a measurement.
{"formula": "Zr3Ni3Sb4", "space_group": "I-43d", "property": "band gap under pressure", "method": {"name": "r²SCAN, from cells of slightly less and more volume with the shape and atoms relaxed, at 0 K", "program": "dft", "known_error": "In our tests of r²SCAN on nine mostly stiff crystals without moments, the gap's dE/d ln V was on average 1.0 eV from the measured one and its dE/dP 7 meV per GPa, though a soft crystal's error per GPa can be many times that."}, "notes": ["The slopes leave out spin–orbit coupling, which can change them."], "caution": "Some of these results are doubtful; see the notes after them.", "structure": {"cell": {"a": 9.093}, "sites": [["Zr", "12a", 0.375, 0, 0.25], ["Ni", "12b", 0.875, 0, 0.25], ["Sb", "16c", 0.0812, 0.0812, 0.0812]], "relaxed_in": "r²SCAN", "starting_structure": "a measured one from the Crystallography Open Database"}, "values": {"gap_slope_with_pressure_meV_per_GPa": 1.1, "gap_slope_with_log_volume_eV": -0.14, "least_direct_gap_slope_with_log_volume_eV": -1.27, "hydrostatic_bulk_modulus_GPa": 128}, "ground_state": {"method": "r²SCAN", "program": "dft", "energy_above_hull_meV_per_atom": 16, "band_gap_eV": 0.55, "band_gap_with_spin_orbit_eV": 0.5, "magnetic_order": "none"}, "notes_on_the_results": {"notes": ["With 2% less and more volume (steps of 0.02 in ln V), and the shape and atoms relaxed, the pressure changes by +2.68 and −2.46 GPa, which is a bulk modulus of 128 GPa.", "The r²SCAN gap changes by +2 meV when squeezed and by −3 meV when stretched, so dE/d ln V is −0.14 eV and dE/dP is 1.1 meV per GPa.", "The least direct gap changes by +25 meV when squeezed and by −25 meV when stretched, so its dE/d ln V is −1.27 eV and its dE/dP is 9.9 meV per GPa.", "A slope of under 1 eV in the volume is within the method's error, so even its sign is unsure.", "The remaining notes are on the crystal's structure and ground state.", "Without spin–orbit coupling, a narrow gap in r²SCAN of a compound of Sb, Te, Hg or Tl can be too wide as well as too narrow."]}, "run_times": {"this_property": ["r²SCAN relaxation in a fixed cell, 3 runs (20 atoms, 5×5×5 k-mesh): from 11 s (1 step) to 19 s (2 steps) on 16 vCPUs, summing to 45 s.", "r²SCAN single point with band energies, 4 runs (20 atoms, 4×4×4 k-mesh, bands at 11 k-points): 24 to 29 s each on 4 vCPUs (AMD EPYC), summing to 1.7 min.", "Together these used 19 vCPU-minutes."]}}